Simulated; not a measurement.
{"formula": "Na3Sr2US6", "space_group": "C2/m", "property": "orbital make-up of the electronic states", "method": {"name": "r²SCAN+rVV10, with Löwdin's projections of the states", "program": "our DFT code", "known_error": "In our tests on 61 crystals, our DFT code and VASP agreed within 0.05 eV on a centre and 1 point on a share nine times in ten, but another choice of orbitals often changes a share by 10 to 60% of itself, and typically moves a centre by 0.1 eV, or by 0.3 for an early metal's d and 0.7 for a metal's p."}, "notes": ["Our DFT code projects the states on free atoms' orbitals, made orthogonal by Löwdin's method, and our own script averages over energy, so counts and shares are approximate.", "A shell's centre is the mean energy of the middle 80% of its filled states, over all its element's atoms, and its marks are the means around their 10% and 90% points. Its count includes its share of the bonds, so a formally empty shell has one too.", "Energies are from the valence-band top, and states are counted down to −12 eV, or −17 for U 6d and S 3p. A shell may have gaps between its marks, so its centre is a mean and needn't be a level. Weight in a distant band can pull a mark far out, and the centre too.", "In reality the 5f states of U are much changed by spin–orbit coupling and by correlation, which are left out, so their figures are only a rough guide.", "The shares of the highest filled and the lowest empty state are means over any states that are degenerate with them. Those within 0.3 eV can differ, since a flatter band nearby can outweigh that state.", "The rest of the states lies in shells that aren't named, such as most elements' outer s, or in no orbital, as between the atoms. Most metals' empty p shells aren't projected on, so their neighbours' counts and shares take in part of that weight.", "The empty d shell of Sr is projected on for the shares, and not for the counts.", "The d shells of Sr and U are wide enough to take in part of the neighbours' states, so their weight in the filled states can be too high.", "The remaining notes are on the crystal's structure and ground state.", "A partly filled 5f shell has several states in r²SCAN, and a calculation can end in one that is up to 0.1 eV per atom above the lowest, with another gap and another ranking of the magnetic orders.", "The ground state's moments on uranium are the spins alone, without the orbital moments that spin–orbit coupling brings. The real moments on uranium, and their order, may be quite different, or they may vanish.", "r²SCAN puts the filled 5f levels of uranium too high and the empty ones too low, so the real gap may be much wider than r²SCAN's.", "With spin–orbit coupling a gap in r²SCAN+rVV10 is usually too narrow, so it needn't be nearer the real one than the gap without.", "r²SCAN+rVV10 can choose the wrong magnetic order, or give one to a crystal that really has none."], "structure": {"cell": {"a": 7.184, "b": 12.439, "c": 6.955, "beta": 110.47}, "sites": [["Na", "2a", 0, 0, 0], ["Na", "4g", 0, 0.3334, 0], ["Sr", "4h", 0, 0.167, 0.5], ["U", "2d", 0, 0.5, 0.5], ["S", "4i", 0.2775, 0, 0.7299], ["S", "8j", 0.2305, 0.3491, 0.7379]], "relaxed_in": "r²SCAN+rVV10", "starting_structure": "a calculated one from the Alexandria database"}, "values": {"filled_shells": {"U 6d": {"electrons_per_atom": 2.7, "centre_eV": null, "lower_mark_eV": null, "upper_mark_eV": -1.9}, "U 5f": {"electrons_per_atom": 2.8, "centre_eV": -0.82, "lower_mark_eV": -1.9, "upper_mark_eV": 0.0}, "S 3p": {"electrons_per_atom": 5.0, "centre_eV": -1.71, "lower_mark_eV": -2.8, "upper_mark_eV": -0.9}}, "shares_within_0.3_eV_of_the_valence_band_top_percent": {"U 5f": 99}, "shares_within_0.3_eV_of_the_conduction_band_bottom_percent": {"U 5f": 70, "S 3p": 21, "Sr 4d": 4, "the rest": 5}, "shares_of_the_highest_filled_state_percent": {"U 5f": 100}, "shares_of_the_lowest_empty_state_percent": {"U 5f": 75, "S 3p": 15, "Sr 4d": 5, "the rest": 5}}, "ground_state": {"method": "r²SCAN+rVV10", "program": "our DFT code", "energy_above_hull_meV_per_atom": 0, "magnetic_order": "antiferromagnetic"}, "notes_on_the_results": {"notes": ["Part of U 6d lies far down, among the s bands, which pull its lower mark down to −11.6 eV, and can pull its centre too, which comes out at −4.20 eV, so neither is given as a value."]}, "run_times": {"this_property": ["Our DFT code, r²SCAN+rVV10 single point with density of states, 2 runs (24 atoms, 48 k-points, 405-point k-mesh for the density of states, spin-polarised): 3.0 to 4.2 min each on 16 vCPUs (Intel Xeon).", "Of these, the runs added for the analysis of the shells (methods run: r²SCAN+rVV10) used 49 vCPU-minutes.", "Of these, the runs added for the analysis of the band edges (methods run: r²SCAN+rVV10) used 66 vCPU-minutes.", "A calculation may also rest on runs that weren't added for it."]}}